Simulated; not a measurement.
{"formula": "C", "space_group": "Fd-3m", "property": "spin–orbit splittings at the band edges", "method": {"name": "r²SCAN with spin–orbit coupling", "program": "dft", "known_error": "In our tests on 11 semiconductors with no atom heavier than tellurium, r²SCAN's split-off energies were typically 5% under the measured ones (in Carrier and Wei, arXiv:cond-mat/0403409), while its gaps are usually too narrow, and its spin splittings have had only one test against measurement (Sakano et al., arXiv:1205.3005)."}, "notes": ["The bands, and so the gap, were made self-consistent with spin–orbit coupling, with no atom moved.", "The crystal has an inversion, which with time reversal keeps every level twofold, so no band's spins are split.", "Coordinates of k are in the reciprocal axes of the conventional cell.", "The remaining notes are on the crystal's structure and ground state.", "A real form can lie above another if it is made at high pressure or temperature. DFT can also misrank two forms, as r²SCAN puts rutile above anatase, and hcp Co above bcc.", "The gap in r²SCAN is typically 20 to 30% too narrow, by our tests."], "caution": "The crystal's structure or ground state is in some doubt; see the notes after the results.", "values": {"r²SCAN_gap_without_the_coupling_eV": 4.36, "r²SCAN_gap_with_the_coupling_eV": 4.36, "valence_top_at": "Γ", "conduction_bottom_at": "near k = (0.72, 0, 0)", "valence_split_off_energy_eV": 0.013, "valence_spin_splitting_meV": 0, "valence_spin_splitting_coefficient_α_eV_Å": 0, "conduction_spin_splitting_meV": 0, "conduction_spin_splitting_coefficient_α_eV_Å": 0}, "measured": ["The measured band gap is 5.47 eV, at an unstated temperature, on a single crystal, taken here to be of the form with space group Fd-3m (quoted by Kim et al., Nanomaterials, 2023).", "A measured gap includes the effects of vibrations and of spin–orbit coupling, which usually narrow it, and an optical one is lower again by the exciton's binding. Where the gap is indirect, a value that isn't said to be direct or indirect may be the lowest direct gap.", "Measured: band gap 5.4 eV (diamond, 300 K).", "Measured: band gap 5.47 eV (diamond, undoped).", "Measured: band gap 5.5 eV (diamond, bulk)."], "structure": {"origin_choice": 2, "cell": {"a": 3.56}, "sites": [["C", "8a", 0.125, 0.125, 0.125]], "relaxed_in": "r²SCAN", "starting_structure": "a measured one from the Crystallography Open Database"}, "ground_state": {"method": "r²SCAN", "program": "dft", "energy_above_hull_meV_per_atom": 113, "magnetic_order": "none"}, "notes_on_the_results": {"notes": ["Without the coupling, the valence edge at Γ is a threefold level. With it, the edge there is fourfold, counting spins, and a twofold level lies 13 meV lower, which is the split-off energy.", "Without the coupling, the conduction edge isn't a threefold level that lies clear of the other bands, so it gets no split-off energy.", "The remaining notes are on the crystal's structure and ground state.", "Another structure of this formula, a measured one (COD 1200018) in space group R-3m, whose strongest bonds, judged by their lengths, form layers, lies 113 meV per atom below the crystal."]}, "run_times": {"this_property": ["r²SCAN+SOC single point with band energies (2 atoms, 9×9×9 k-mesh, with a search for the band edges): 2 s on 4 vCPUs (Intel Xeon)."]}}